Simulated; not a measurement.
{"formula": "V8CN2", "space_group": "C2/m", "property": "Bader charges", "method": {"name": "r²SCAN, with Bader's analysis of the density", "program": "our DFT code", "known_error": "In our tests on over 100 crystals, our DFT code's and VASP's mean charges of an element differed by 0.01 e in the median, and by about 0.3 e at most, in perchlorates, where our DFT code's match a calculation with all the electrons."}, "notes": ["Sites are numbered by element in the order of the structure's list, and are given only where an element's atoms differ by 0.05 e or more.", "A Bader charge is not an oxidation state: in a salt it's usually smaller, and in an alloy it also counts how the atoms share the space.", "Our own script averages the atoms' charges, and gives any maximum of the density on a bond between two like atoms of a non-metal or metalloid to those atoms.", "Electrons between the atoms, as in an electride, count as an atom's unless the density has a maximum there."], "structure": {"cell": {"a": 8.763, "b": 6.69, "c": 4.217, "beta": 92.44}, "sites": [["V", "4i", 0.1623, 0, 0.707], ["V", "4i", 0.385, 0, 0.2392], ["V", "8j", 0.1188, 0.2124, 0.2375], ["C", "2a", 0, 0, 0], ["N", "4i", 0.3867, 0, 0.7379]], "relaxed_in": "r²SCAN", "starting_structure": "a calculated one from the Alexandria database"}, "values": {"mean_charges_e": {"V": 0.7, "C": -1.98, "N": -1.79}, "charges_of_unlike_sites_e": {"V1": 0.6, "V2": 0.89, "V3": 0.65}, "mean_basin_volumes_Å3": {"V": 11.6, "C": 10.6, "N": 9.9}}, "ground_state": {"method": "r²SCAN", "program": "our DFT code", "energy_above_hull_meV_per_atom": 84, "magnetic_order": "none"}, "run_times": {"this_property": ["Our DFT code, r²SCAN single point with Bader charges (11 atoms, 720 k-points): 27 s on 16 vCPUs (Intel Xeon)."]}}